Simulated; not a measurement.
{"formula": "BaBi2O4", "space_group": "C2/m", "property": "point defect", "of": {"defect": "K on Ba's site"}, "method": {"name": "DD-RSH-CAM supercell at one k-point, with the atoms held where r²SCAN+rVV10 left them after a search in PBEsol, and corrected for its size", "program": "VASP 6.6.1, with our DFT code for the band gap and the permittivities, and pydefect 0.10.1 for the correction", "known_error": "Four deep acceptors' levels were 0.4 to 1.2 eV deeper than measured."}, "notes": ["Charges from +1 to −1 were calculated, in a supercell of 56 atoms whose images lie 10.7 Å apart. There, at one mean-value k-point, away from Γ, VASP relaxed ten defect structures with PBEsol, and then, with r²SCAN+rVV10, the best at each charge that the defect held. A relaxation stops, often at its first step in the second functional, once it is predicted to gain under 4 meV more in the first or 8 meV in the second, and that gain is counted. One that runs out of steps may have up to 50 meV left. The size correction (after Kumagai and Oba) uses a static permittivity of 9 to 38 by axis.", "VASP then ran DD-RSH-CAM on four of the defect's structures and on the perfect cell, with the atoms held. Those are the states that were stable in r²SCAN or might become so, and the hybrid hasn't tested any other charge. The valence-band top is the perfect cell's highest level, moved by r²SCAN's step from its k-point to the true top, and the gap of 4.5 eV is DD-RSH-CAM's by our DFT code. These values leave out spin–orbit coupling, which narrows the ground state's gap by 0.16 eV. DD-RSH-CAM's share of exact exchange falls from 100% at short range to 21% at long range, which is the inverse of the crystal's electronic permittivity, and is half way between at 0.4 Å.", "This K has no valence electron left to give once the defect's charge is −1, so at +1 the further holes are on the host's atoms. Only the nearest neighbours are listed, so longer bonds may be left out.", "The remaining notes are on the crystal's structure and ground state.", "Without spin–orbit coupling, a wide gap in r²SCAN+rVV10 of an oxide of Bi is typically within about 10% of the measured edge of absorption.", "With spin–orbit coupling a gap in r²SCAN+rVV10 is usually too narrow, so it needn't be nearer the real one than the gap without."], "caution": "Some of these results are doubtful; see the notes after them.", "values": {"host_band_gap_eV": 4.54, "stable_charges": [1, 0, -1], "further_charges_may_be_stable": true, "transition_levels": [{"charges": "+1/0", "above_valence_band_eV": 0.3, "below_conduction_band_eV": 4.25}, {"charges": "0/-1", "above_valence_band_eV": 1.14, "below_conduction_band_eV": 3.41}]}, "structure": {"cell": {"a": 19.614, "b": 4.425, "c": 6.076, "beta": 91.65}, "sites": [["Ba", "4i", 0.232, 0, 0.2672], ["Bi", "4i", 0.0993, 0, 0.8142], ["Bi", "4i", 0.4296, 0, 0.736], ["O", "4i", 0.0843, 0, 0.165], ["O", "4i", 0.2022, 0, 0.8403], ["O", "4i", 0.3367, 0, 0.5785], ["O", "4i", 0.4033, 0, 0.0739]], "relaxed_in": "r²SCAN+rVV10", "starting_structure": "a calculated one, made by putting other elements into a structure from the Materials Project or the Crystallography Open Database and relaxing it with the learned potential PET-OMat"}, "ground_state": {"method": "r²SCAN+rVV10", "program": "our DFT code", "energy_above_hull_meV_per_atom": 0, "magnetic_order": "none"}, "notes_on_the_results": {"notes": ["As the Fermi level rises through the gap, the defect's charge goes from +1 to 0, then −1. (+1/0) lies 0.30 eV above the valence-band top and 4.25 eV below the conduction-band bottom. (0/−1) lies 1.14 eV above the valence-band top and 3.41 eV below the conduction-band bottom.", "Counting from the valence-band top, the study from r²SCAN+rVV10's energies, in HSE06's gap of 3.7 eV, has (0/−1) at 0.74 eV. That puts (0/−1) 2.98 eV below HSE06's conduction-band bottom. That study's energy at a charge of 0 isn't plain r²SCAN's, whose self-interaction tends to spread a carrier. The trapped hole's energy is taken from its orbital, as calculated in the same structure without that carrier.", "At a charge of −1, it has 7 O at 2.69 to 2.96 Å, where Ba had 7 O at 2.64 to 2.95 Å. At a charge of 0, with one unpaired electron and 70% of the atoms' spin on two O, it has 7 O at 2.69 to 3.04 Å, where Ba had 7 O at 2.64 to 2.95 Å. At a charge of +1, it has 8 O at 2.61 to 2.92 Å and 1 Ba at 3.18 Å, where Ba had 7 O at 2.64 to 2.95 Å, and lies 0.6 Å off the site, and 2 O atoms have moved 0.9 to 1.1 Å off their sites, and two O have formed a bond of 1.53 Å.", "At a charge of +1, DD-RSH-CAM leaves a force of 1.9 eV/Å, net of any in the perfect cell, on an atom, so that state might gain up to some tenths of an eV by relaxing. With self-interaction taken out, the study in r²SCAN traps a hole 0.74 eV from the valence-band top, at a charge of 0. Methods can differ by half an eV or more on such a carrier, even on one structure.", "No starting structure put a second hole into the first one's distortion, so a state with two may lie lower than any here, which would deepen its level or add one.", "In the study in r²SCAN, the last hole at a charge of +1 is bound hardly more deeply, if at all, than one that traps itself in the perfect crystal, which gains 0.50 eV with its self-interaction avoided. So it may belong or pass to the host, and that charge may not be stable. In our tests on nine oxides of Zn, Cd or main-group metals, DD-RSH-CAM's gap was always wider than the measured one, by 0.7 eV on average. So this gap may be too wide, and levels may lie nearer one edge or both than is given.", "The remaining notes are on the crystal's structure and ground state.", "The crystal's relaxation moved far from the starting structure."]}, "run_times": {"this_property": ["Our DFT code, r²SCAN DFPT permittivity and Born charges with their ground state (14 atoms, 36 k-points, further k-points of its own for the field's response): 69 s on 4 vCPUs (Intel Xeon Platinum 8259CL).", "Our DFT code, RPA@r²SCAN dielectric matrix at one q-point with its ground state (14 atoms, 4 k-points, 1,100 empty bands, 150 eV screening cutoff): 29 s on 16 vCPUs (Intel Xeon).", "Our DFT code, DD-RSH-CAM single point (14 atoms, 25 k-points): 77 s on 16 vCPUs (AMD EPYC).", "Our DFT code, DD-RSH-CAM's screened stand-in single point with band energies (14 atoms, 25 k-points, bands at 6 k-points): 1.8 min on 16 vCPUs (Intel Xeon).", "Our DFT code, r²SCAN single point (14 atoms, 36 k-points): 8 s on 4 vCPUs (AMD EPYC 9R45).", "Our DFT code, r²SCAN single point (14 atoms, 144 k-points): 12 s on 16 vCPUs (AMD EPYC).", "Our DFT code, r²SCAN single point with band energies, 4 runs (14 atoms): from 13 s (100 k-points, bands at 4 k-points) to 29 s (36 k-points, bands at 90 k-points) on 4 vCPUs (Intel Xeon), summing to 86 s.", "Our DFT code, HSE06 single point with band energies (14 atoms, 25 k-points, bands at 6 k-points): 93 s on 16 vCPUs (AMD EPYC).", "Our DFT code, r²SCAN DFPT Γ-point phonons, permittivity and Born charges with their ground state (14 atoms, 36 k-points, further k-points of its own for the field's response): 1.7 min on 4 vCPUs (Intel Xeon 6975P-C).", "pydefect, finite-size charge corrections, 19 runs: 2 to 4 s each on 4 vCPUs (AMD EPYC), summing to 55 s.", "Its runs, timed or not, include those on the perfect crystal, and the semilocal search for the defect's structures."]}}